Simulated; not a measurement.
{"formula": "Na2CrTi2Se6", "space_group": "P-1", "property": "refractive index and optical absorption", "method": {"name": "r²SCAN by independent particles, moved to HSE06's gap, without excitons, local fields, phonons or spin–orbit coupling", "program": "dft", "known_error": "We have no test on magnets, and in our tests on 54 other crystals with direct gaps over 1.2 eV, it missed the refractive index measured below the gap by 3% on average."}, "notes": ["HSE06 can open a false gap in a magnetic chalcogenide, pnictide or intermetallic compound of V, Cr, Fe, Co or Ni that is really a metal, or make a real gap far too wide: in one of our tests three times the measured one.", "The onsets share the error of HSE06's gap. In our tests on 44 magnetic insulators of 3d metals, HSE06 missed the measured gap, mostly an edge of absorption, by 0.7 eV on average, and was usually too wide.", "Coordinates of k are in the reciprocal axes of the conventional cell.", "The remaining notes are on the crystal's structure and ground state.", "r²SCAN can choose the wrong magnetic order, or give one to a crystal that really has none."], "caution": "Some of these results are doubtful; see the notes after them.", "structure": {"cell": {"a": 6.34, "b": 6.379, "c": 7.377, "alpha": 72.56, "beta": 82.29, "gamma": 60.4}, "sites": [["Na", "2i", 0.3287, 0.8255, 0.4984], ["Cr", "1a", 0, 0, 0], ["Ti", "2i", 0.3474, 0.3064, 0.0005], ["Se", "2i", 0.0024, 0.2603, 0.2024], ["Se", "2i", 0.3182, 0.0801, 0.7808], ["Se", "2i", 0.3329, 0.5965, 0.2024]], "relaxed_in": "r²SCAN", "starting_structure": "a calculated one from the Alexandria database"}, "values": {"refractive_index_at_long_wavelengths": 3.01, "electronic_permittivity": 9.05, "refractive_index_at_589_nm": 3.05, "refractive_index_at_589_nm_by_polarisation": {"at 30° from b": 2.66, "nearly perpendicular to the ab plane": 2.72, "along a": 3.8}, "birefringence_at_long_wavelengths": 0.731, "birefringence_at_589_nm": 1.141, "abbe_number": null, "onset_of_direct_absorption_at_1_per_μm_eV": 1.33, "onset_above_band_gap_eV": 0.16, "onset_of_direct_absorption_at_10_per_μm_eV": 1.65, "direct_absorption_at_589_nm_per_μm": 18, "efficiency_of_an_ideal_solar_cell_0.5_μm_thick_by_direct_absorption_percent": 28.4}, "ground_state": {"method": "r²SCAN", "program": "dft", "energy_above_hull_meV_per_atom": 9, "magnetic_order": "ferromagnetic", "kind_of_order_is_decided_in_this_method": false}, "notes_on_the_results": {"notes": ["Every transition is moved up by 0.80 eV, which makes the least direct gap 1.26 eV, as in HSE06. The band gap in HSE06 is 1.17 eV, and without phonons nothing is absorbed between the two.", "The transition across r²SCAN's least direct gap, at the zone-boundary point k = (0.5, 0, 0), is forbidden or nearly so: its Kane energy 2|p|²/m is under 0.01 eV. The first transition at that point whose mean Kane energy is 1 eV or more lies 1.83 eV higher.", "Some polarisation reaches 1 per μm at 1.31 eV, and at 1.87 eV all of them do, a spread of 0.55 eV. The first polarisation lies at 5° from a and the last perpendicular to the ab plane, 88° apart.", "Up to 8 eV, the mean ε₂, smoothed by 0.1 eV, has peaks of 7.6 at 3.2 eV and 9.4 at 4.8 eV.", "Light of 589 nm lies above the direct gap, so the index there is the real part of a complex one, which we haven't tested and which can change fast with the wavelength. The mean index doesn't rise from 656 nm to 486, where it is 3.27 and 3.04, so it has no Abbe number.", "Sunlight (AM1.5G) offers 41.5 mA/cm² above the band gap of 1.17 eV, of which a film 500 nm thick on a mirror, with no reflection at its front, absorbs 35.5 by direct transitions. With only the radiative loss of a perfect absorber with that gap, a film's efficiency would be 28.4%. That is as uncertain as the absorption near the edge.", "The shift exceeds the gap that it corrects, so the strength of the absorption near the edge is uncertain. Where that absorption is strong, the index is uncertain too, even at long wavelengths. In a magnet one shift for all transitions is crude, and those within an ion's own shell, which colour many such crystals, are missing.", "The remaining notes are on the crystal's structure and ground state.", "The crystal's relaxation began in space group C2/m with 11 atoms in the primitive cell, and didn't keep that symmetry.", "The magnetic order is undecided, since an order that lay near or below parallel spins in rougher runs has no final run on this structure.", "Without a U, the gap in r²SCAN of a compound with moments on an open d shell can be several times too narrow."]}, "run_times": {"this_property": ["HSE06 single point with band energies (11 atoms, 32 k-points, bands at 5 k-points, spin-polarised): 38 s on 16 vCPUs (AMD EPYC).", "r²SCAN single point with independent-particle optics (11 atoms, 180 k-points, 140 bands, k·p interpolation between the k-points, spin-polarised): 1.7 min on 16 vCPUs (Intel Xeon).", "r²SCAN single point with independent-particle optics (11 atoms, 180 k-points, 1 k-point for the optics, 30 empty bands, spin-polarised): 65 s on 16 vCPUs (Intel Xeon).", "Together these used 55 vCPU-minutes."]}}